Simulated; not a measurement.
{"material": "amorphous Si₇₀N₃₀ at 2.581 g/cm³", "family": "covalent amorphous films", "design": {"base": "Si", "second": "N", "second_percent": 30, "third": null, "third_percent": 0, "fourth": null, "fourth_percent": 0, "packing": 99}, "nominal_atomic_percent": {"N": 30.0, "Si": 70.0}, "method": "One cell of this glass, which learned potentials quenched from the melt and DFT then relaxed. One cell's values scatter about the glass's. Springs hindered gas molecules from forming while it was hot, and where there is Si they also hinder any O from bonding to C or H. The density is an input. So fast a quench leaves far more dangling bonds than a real film has, and the composition may really crystallise or unmix. VASP then calculated the cells in r²SCAN+rVV10 at one k-point, without spin. A cell counts as relaxed if no force is over 0.15 eV/Å. A learned potential proposes how the ions follow a strain or a field, and directions in which it slides are pinned. That can leave one cell's modulus a fifth too high. The moduli are Voigt's averages, an upper bound. Neighbours are counted within 0.4 Å of the sum of their covalent radii but not across four-membered rings, and their means are over the atoms other than hydrogen. The mean bond length averages each kind of bond's median, and leaves out bonds to hydrogen. The formation energy is from the elements' crystals and molecules, whose runs had their own cutoff and k-meshes, with no correction. The electrons' responses are plain r²SCAN's. The spectrum is of independent electrons on a finer mesh, with the empty bands raised by HSE06's shift. The index is at 633 nm, from ε∞ in a finite field, with that spectrum's dispersion. A defect's absorption can pull a cell's index below √ε∞.", "check_against_measurements": {"summary": "Against measurements on deposited films, at their measured densities, this method's mean error, and its root-mean-square error in a change, were: Young's modulus 15% high and 31% (9 cases, and 4 with no value); index 31% high and 76% (10 cases, and 7 with no value); dielectric constant κ 4% low and 23% (13 cases, and 1 with no value). Over amorphous materials of all sorts, they were 1% high and 2% for 50 bond lengths, and 1% high and 13% for 53 coordination numbers. The index did no better than predicting no change. No formation energy or thermal conductivity was compared.", "properties": {"Young's modulus": {"bar": "missed, with an error in a change of 31%, against a bar of 22% and 143% for predicting no change", "least_change_taken_as_resolved": "37%"}, "dielectric constant κ": {"bar": "missed, with an error in a change of 23%, against a bar of 15% and 40% for predicting no change", "least_change_taken_as_resolved": "27%"}, "mean bond length": {"bar": "missed, with an error in a change of 2.7% among films, against a bar of 2% and 22% for predicting no change", "least_change_taken_as_resolved": "4%"}, "mean coordination number": {"bar": "missed, with an error in a change of 13% (15% among films), against a bar of 10% and 69% for predicting no change", "least_change_taken_as_resolved": "17%"}}, "failed": {"refractive index": "an error in a change of 76%, against a bar of 3.5% and 18% for predicting no change"}}, "atoms_in_the_cell": {"N": 30, "Si": 70}, "density_g_per_cm3": 2.581, "youngs_modulus_gpa": 158.849, "mean_coordination": 3.66, "mean_bond_length_angstrom": 2.087, "formation_energy_ev_per_atom": -0.353, "pressure_gpa": -3.437, "bulk_modulus_gpa": 101.122, "shear_modulus_gpa": 64.146, "hse06_gap_between_levels_at_gamma_ev": 0.263, "failures": ["It gave no response to a field. Its gap in r²SCAN is under 0.25 eV, which is too narrow for a finite field."], "structure_from_the_learned_potential": {"cubic_cell_side_angstrom": 11.536, "positions_angstrom": {"N": [[3.419, 9.481, 7.5], [5.344, 5.079, 10.236], [3.621, 3.592, 6.57], [10.942, 6.295, 4.09], [10.495, 9.458, 6.405], [2.796, 5.814, 0.18], [1.803, 0.602, 2.474], [10.532, 3.888, 5.818], [3.415, 0.824, 7.397], [6.002, 4.746, 7.493], [11.084, 2.227, 3.665], [1.839, 8.539, 0.362], [1.534, 5.222, 5.678], [11.533, 10.572, 4.069], [2.304, 3.158, 3.829], [7.694, 3.766, 9.585], [1.229, 10.966, 6.508], [10.538, 6.46, 1.264], [3.554, 6.516, 7.242], [1.476, 8.156, 6.04], [1.255, 2.279, 6.042], [3.844, 7.84, 9.984], [2.892, 10.284, 4.514], [7.56, 5.443, 0.323], [1.184, 6.959, 9.762], [4.941, 2.639, 8.886], [10.79, 6.501, 6.833], [9.647, 8.484, 3.032], [3.517, 6.991, 4.528], [10.442, 0.899, 6.065]], "Si": [[9.406, 8.475, 9.441], [3.761, 7.871, 3.049], [10.145, 10.185, 3.053], [0.265, 6.573, 2.506], [10.523, 10.602, 0.707], [5.816, 2.812, 3.711], [7.805, 4.107, 3.719], [0.956, 9.801, 11.039], [1.111, 2.206, 2.859], [6.319, 10.825, 4.831], [9.02, 9.58, 7.348], [10.626, 5.024, 0.188], [9.095, 3.517, 8.507], [6.302, 10.059, 11.372], [8.643, 9.295, 11.529], [9.506, 7.281, 4.279], [8.394, 2.171, 1.031], [2.36, 9.712, 6.111], [7.245, 6.847, 4.898], [11.195, 2.314, 5.417], [1.705, 0.978, 7.104], [6.285, 8.495, 8.104], [8.781, 3.635, 6.068], [4.768, 5.742, 4.424], [3.725, 2.323, 10.134], [5.26, 8.003, 11.111], [2.233, 3.588, 5.528], [9.932, 1.41, 9.307], [8.362, 0.06, 3.854], [2.927, 0.743, 1.091], [2.464, 6.734, 5.865], [0.232, 8.357, 9.272], [4.053, 7.923, 8.211], [9.176, 7.555, 1.59], [1.539, 3.329, 10.044], [7.15, 8.966, 6.03], [3.611, 4.022, 3.003], [2.453, 7.276, 10.859], [7.883, 6.835, 8.774], [7.467, 5.512, 6.829], [4.465, 10.011, 3.638], [8.276, 0.131, 8.122], [9.325, 2.234, 3.19], [10.275, 1.305, 0.072], [1.968, 5.086, 1.571], [6.213, 1.623, 1.736], [0.717, 1.35, 9.123], [4.331, 2.759, 0.848], [3.853, 10.961, 8.41], [1.697, 8.521, 2.109], [5.259, 6.716, 1.673], [11.519, 8.132, 6.95], [4.985, 11.159, 1.558], [11.342, 5.413, 5.566], [6.221, 10.691, 9.062], [1.584, 10.607, 3.337], [8.615, 1.164, 5.984], [8.419, 4.082, 11.225], [0.386, 5.419, 9.791], [6.644, 6.224, 10.605], [6.11, 1.501, 5.649], [10.174, 5.701, 8.329], [4.522, 5.104, 6.683], [4.399, 5.055, 0.175], [0.578, 3.187, 0.727], [4.473, 2.19, 7.241], [6.017, 3.991, 9.085], [2.353, 0.096, 10.331], [7.474, 5.969, 2.02], [11.226, 10.898, 5.75]]}}, "structure_relaxed_by_dft": {"cubic_cell_side_angstrom": 11.536, "positions_angstrom": {"N": [[3.402, 9.469, 7.522], [5.366, 5.071, 10.228], [3.63, 3.588, 6.561], [10.934, 6.301, 4.078], [10.483, 9.472, 6.422], [2.766, 5.772, 0.146], [1.823, 0.598, 2.485], [10.558, 3.899, 5.845], [3.432, 0.81, 7.395], [6.036, 4.749, 7.476], [11.083, 2.259, 3.678], [1.82, 8.536, 0.371], [1.54, 5.229, 5.659], [11.522, 10.577, 4.074], [2.317, 3.169, 3.809], [7.699, 3.716, 9.624], [1.231, 10.974, 6.502], [10.52, 6.458, 1.27], [3.548, 6.504, 7.256], [1.465, 8.157, 6.05], [1.272, 2.269, 6.028], [3.841, 7.821, 9.994], [2.888, 10.267, 4.517], [7.55, 5.466, 0.314], [1.167, 6.959, 9.758], [4.961, 2.642, 8.84], [10.774, 6.501, 6.819], [9.658, 8.498, 3.034], [3.54, 7.021, 4.555], [10.426, 0.905, 6.078]], "Si": [[9.373, 8.52, 9.449], [3.739, 7.862, 3.049], [10.132, 10.205, 3.051], [0.244, 6.602, 2.511], [10.529, 10.604, 0.719], [5.805, 2.807, 3.666], [7.72, 4.224, 3.735], [0.929, 9.787, 11.032], [1.118, 2.207, 2.862], [6.326, 10.792, 4.8], [8.998, 9.639, 7.347], [10.61, 5.026, 0.183], [9.105, 3.447, 8.562], [6.277, 10.036, 11.379], [8.638, 9.329, 0.0], [9.52, 7.332, 4.317], [8.412, 2.191, 1.091], [2.358, 9.709, 6.12], [7.23, 6.856, 4.841], [11.203, 2.317, 5.434], [1.715, 0.981, 7.109], [6.295, 8.459, 8.068], [8.834, 3.605, 6.183], [4.792, 5.765, 4.42], [3.764, 2.296, 10.097], [5.261, 7.974, 11.107], [2.24, 3.592, 5.513], [9.966, 1.373, 9.333], [8.357, 0.102, 3.853], [2.952, 0.747, 1.097], [2.464, 6.742, 5.867], [0.193, 8.344, 9.275], [4.054, 7.908, 8.216], [9.163, 7.58, 1.593], [1.543, 3.326, 10.066], [7.157, 8.96, 6.011], [3.655, 4.032, 3.017], [2.437, 7.272, 10.865], [7.959, 6.808, 8.758], [7.481, 5.456, 6.727], [4.456, 9.987, 3.642], [8.237, 0.173, 8.118], [9.307, 2.337, 3.251], [10.266, 1.3, 0.101], [1.971, 5.091, 1.585], [6.246, 1.586, 1.726], [0.736, 1.366, 9.129], [4.384, 2.696, 0.792], [3.846, 10.953, 8.432], [1.684, 8.515, 2.118], [5.193, 6.686, 1.657], [11.508, 8.136, 6.961], [5.005, 11.152, 1.574], [11.351, 5.423, 5.552], [6.221, 10.657, 9.063], [1.575, 10.597, 3.34], [8.602, 1.189, 5.98], [8.396, 4.08, 11.26], [0.37, 5.416, 9.773], [6.669, 6.232, 10.566], [6.115, 1.492, 5.6], [10.163, 5.654, 8.288], [4.53, 5.109, 6.676], [4.389, 5.018, 0.148], [0.571, 3.195, 0.748], [4.495, 2.181, 7.201], [6.043, 3.982, 9.074], [2.348, 0.082, 10.354], [7.433, 6.025, 2.006], [11.222, 10.904, 5.758]]}}, "run_times": ["melt and quenches on learned NEPs in LAMMPS, and an anneal on PET-MAD-S 1.6, 6 runs (100 atoms): 3,439 to 4,794 s each on 4 vCPUs (AMD EPYC).", "r²SCAN+rVV10 relaxation in VASP, 6 runs (100 atoms): 400 to 942 s each on 16 vCPUs (AMD EPYC, Intel Xeon).", "r²SCAN response to a field in VASP, with no result, 2 runs: 98 to 5,047 s each on 16 vCPUs (AMD EPYC).", "r²SCAN+rVV10 elastic constants in VASP, 6 runs (100 atoms): 523 to 1,063 s each on 16 vCPUs (AMD EPYC, Intel Xeon).", "HSE06 levels in VASP, 4 runs (100 atoms): 92 to 180 s each on 16 vCPUs (AMD EPYC, Intel Xeon).", "r²SCAN optical spectrum in VASP, 4 runs (100 atoms): 434 to 617 s each on 16 vCPUs (AMD EPYC, Intel Xeon).", "r²SCAN response to a field in VASP, 2 runs (100 atoms): 1,940 to 2,856 s each on 16 vCPUs (AMD EPYC).", "r²SCAN+rVV10 force constants in VASP, 2 runs (100 atoms): 520 to 660 s each on 16 vCPUs (AMD EPYC).", "a step, with no result: 9,514 s on 16 vCPUs (AMD EPYC)."]}